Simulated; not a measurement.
{"formula": "B4C", "space_group": "R-3m", "property": "relaxed structure and ground state", "method": {"name": "vdW-DF-cx", "program": "VASP 6.6.1", "in_general": "The crystal is relaxed with density functional theory in VASP, a plane-wave PAW code, using vdW-DF-cx, a nonlocal van der Waals functional, with spin. DFT starts from a learned potential's guess (PET-MAD or PET-OMat) where that lies near the starting structure, and from the starting structure too where the guess goes far. A few collinear magnetic orders are tried wherever a moment survives, and the relaxation keeps the starting symmetry unless such an order lowers it. All this is at 0 K, for perfectly ordered crystals, without zero-point energy, spin–orbit coupling or a Hubbard U. VASP gives the energies, forces and stresses, and our own optimiser moves the atoms and the cell, with the stress corrected for the finite cutoff.", "caveats": ["This is the ideal B₁₂(CCC) structure that was first published. Real boron carbide has mostly B₁₁C icosahedra and C–B–C chains, and a model of that is calculated apart."]}, "values": {"volume_Å3_per_atom": 7.42, "density_g_per_cm3": 2.47, "formation_energy_eV_per_atom": -0.04, "band_gap_eV": 1.51, "least_direct_gap_eV": 1.54, "magnetic_order": "none"}, "structure": {"cell": {"a": 5.642, "c": 12.115}, "sites": [["B", "18h", 0.1081, 0.8919, 0.3859], ["B", "18h", 0.1655, 0.8345, 0.1405], ["C", "3a", 0, 0, 0], ["C", "6c", 0, 0, 0.1103]], "relaxed_in": "vdW-DF-cx", "starting_structure": "a calculated one from the Materials Project", "before_relaxation": {"space_group": "R-3m", "cell": {"a": 5.634, "c": 12.077}, "sites": [["B", "18h", 0.108, 0.892, 0.3861], ["B", "18h", 0.1659, 0.8341, 0.1405], ["C", "3a", 0, 0, 0], ["C", "6c", 0, 0, 0.1099]]}}, "notes_on_the_results": {"notes": ["Relaxed B₄C: space group R-3m, 15 atoms in the primitive cell, 7.42 Å³ per atom, 2.47 g/cm³", "Neighbours: B1 has 6 B at 1.71 to 1.83 Å. B2 has 1 C at 1.66 Å and 5 B (2 at 1.76, 2 at 1.79 and 1 at 1.80 Å). C1 has 2 C at 1.34 Å (180° apart). C2 has 1 C at 1.34 Å and 3 B at 1.66 Å.", "Formation energy: −0.040 eV per atom, from α-rhombohedral B (space group R-3m) and graphite (space group P6_3/mmc).", "Magnetism: no moments survive from a start with parallel spins.", "Band gap (vdW-DF-cx): 1.51 eV, indirect, from a point near k = (0.33, 0, 0.29) to a point near k = (0.54, 0, 0.24). At their nearest, the two edges' k-points lie 0.26 Å⁻¹ apart. The least direct gap is 1.54 eV, at the zone-boundary point k = (0.5, 0, 0.5). Here k is in the reciprocal axes of the conventional cell."]}, "run_times": {"this_calculation": ["The learned potential PET-MAD, first guess at the structure, which DFT may not use (15 atoms): 11 s on 4 vCPUs (AMD EPYC).", "VASP, vdW-DF-cx single point, 2 runs (15 atoms): 22 s (50 k-points, spin-polarised, light settings) and 30 s (243 k-points) on 32 vCPUs (AMD EPYC).", "The learned potential PET-OMat, finite-difference Hessian to precondition DFT's relaxation (15 atoms): 10 s on 4 vCPUs (AMD EPYC).", "VASP, vdW-DF-cx relaxation (15 atoms, 50 k-points, 3 steps): 41 s on 32 vCPUs (AMD EPYC).", "VASP, vdW-DF-cx single point with band energies (15 atoms, 80 k-points, bands at 114 k-points): 43 s on 32 vCPUs (Intel Xeon).", "Together these used 74 vCPU-minutes."]}}